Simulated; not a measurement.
{"formula": "C12H9ClMnN8", "space_group": "P-1", "property": "magnetic ground state among collinear orders", "method": {"name": "r²SCAN+rVV10", "program": "dft", "known_error": "On insulators without a U in our tests, it told rightly whether a magnet has a net moment or is an antiferromagnet in 124 of 135, missed measured ordered moments by 0.4 μB on average, and gave an order to 9 of 22 that really have none. Its competing phases and elements may have used any of our builds. Put on one zero, their energies agreed within 0.13 meV per atom in nine of ten, but about one magnetic run in fifty ended in another state."}, "notes": ["The moments are spins alone, and a site's is that within a sphere whose radius is about 0.4 of its atom's shortest bond.", "A label such as N4 counts that element's sites, in the structure's order.", "r²SCAN makes azides too stable beside N₂. So an azide can seem stable though the real one would release energy by giving off N₂.", "Without a U, the gap in r²SCAN+rVV10 of a compound with moments on an open d shell can be several times too narrow."], "caution": "Some of these results are doubtful; see the notes after them.", "structure": {"cell": {"a": 7.184, "b": 9.774, "c": 10.199, "alpha": 99.81, "beta": 91.33, "gamma": 104.46}, "sites": [["Mn", "2i", 0.2168, 0.1212, 0.4799], ["C", "2i", 0.0499, 0.3381, 0.1417], ["C", "2i", 0.0351, 0.2408, 0.2296], ["C", "2i", 0.078, 0.8999, 0.8087], ["C", "2i", 0.0495, 0.7062, 0.9827], ["C", "2i", 0.1729, 0.4086, 0.418], ["C", "2i", 0.1813, 0.939, 0.9315], ["C", "2i", 0.1677, 0.8448, 0.0206], ["C", "2i", 0.2711, 0.4499, 0.5501], ["C", "2i", 0.3072, 0.5911, 0.6179], ["C", "2i", 0.405, 0.3795, 0.7262], ["C", "2i", 0.3927, 0.6254, 0.7467], ["C", "2i", 0.4413, 0.5176, 0.8016], ["N", "2i", 0.0475, 0.8962, 0.4136], ["N", "2i", 0.1043, 0.7983, 0.3574], ["N", "2i", 0.1296, 0.2767, 0.3579], ["N", "2i", 0.1582, 0.7031, 0.3032], ["N", "2i", 0.3214, 0.3457, 0.603], ["N", "2i", 0.3815, 0.063, 0.629], ["N", "2i", 0.4133, 0.0807, 0.3317], ["N", "2i", 0.4836, 0.9909, 0.6468], ["H", "2i", 0.1403, 0.4467, 0.1695], ["H", "2i", 0.0883, 0.976, 0.7418], ["H", "2i", 0.0352, 0.6333, 0.0531], ["H", "2i", 0.1358, 0.4938, 0.3747], ["H", "2i", 0.2461, 0.8798, 0.1174], ["H", "2i", 0.269, 0.6718, 0.5694], ["H", "2i", 0.4438, 0.2926, 0.7642], ["H", "2i", 0.49, 0.4599, 0.0986], ["H", "2i", 0.4229, 0.7346, 0.8012], ["Cl", "2i", 0.3304, 0.1117, 0.975]], "relaxed_in": "r²SCAN+rVV10", "starting_structure": "a measured one from the Crystallography Open Database"}, "values": {"magnetic_order": "antiferromagnetic", "kind_of_order_is_decided_in_this_method": true, "net_moment_μB_per_formula_unit": 0.0, "site_moments_μB": {"Mn": [4.07, -4.07], "N4": [0.04, -0.04]}, "list_of_orders": [{"order": "the ground state's order (spins opposed in none of the Mn–Mn pairs at 3.48 Å, all at 5.28 Å, none at 7.43 Å and all at 9.88 Å)", "energy_meV_per_magnetic_atom": -30}, {"order": "spins opposed in none of the Mn–Mn pairs at 3.48 Å, all at 5.28 Å, none at 7.43 Å and none at 9.88 Å", "energy_meV_per_magnetic_atom": -30}, {"order": "spins opposed in none of the Mn–Mn pairs at 3.48 Å, all at 5.28 Å, all at 7.43 Å and all at 9.88 Å", "energy_meV_per_magnetic_atom": -30}, {"order": "spins opposed in none of the Mn–Mn pairs at 3.48 Å, all at 5.28 Å, all at 7.43 Å and none at 9.88 Å", "energy_meV_per_magnetic_atom": -30}, {"order": "spins opposed in all of the Mn–Mn pairs at 3.48 Å, all at 5.28 Å, none at 7.43 Å and all at 9.88 Å", "energy_meV_per_magnetic_atom": -21}, {"order": "parallel spins", "energy_meV_per_magnetic_atom": 0}]}, "ground_state": {"method": "r²SCAN+rVV10", "program": "dft", "energy_above_hull_meV_per_atom": 336}, "notes_on_the_results": {"notes": ["By their coarse meshes of k-points, the list's energies can be several meV off.", "Its volume ends 8% smaller than in the measured structure from which it began. The calculation leaves out thermal and zero-point expansion.", "Spins are parallel out to 3.49 Å, and opposed in all of the Mn–Mn pairs at 5.24 Å and in all at 7.18 Å. The spins form (111) layers 1.5 to 2.7 Å apart, two up and two down.", "This is the lowest state found from 21 collinear starts. The list's distances and energies, per Mn, are from rougher runs with fewer k-points, on the structure relaxed from parallel spins. With the two compared states relaxed and with the full k-points, this state lies 33 meV per Mn below parallel spins. The list leaves out further states, from −20 up."]}}